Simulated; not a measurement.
{"formula": "LaNbO4", "space_group": "C2/c", "property": "point defect", "of": {"defect": "interstitial O"}, "method": {"name": "r²SCAN supercell at one k-point, searched from several starting structures in PBEsol, relaxed in VASP, given its energies by single points in our DFT code, corrected for its size, and set against HSE06's band edges", "program": "VASP 6.6.1 for the supercells' structures, with our DFT code for their energies, our DFT code for the band edges and the permittivity, and pydefect 0.10.1 for the correction", "known_error": "This sort of defect wasn't checked systematically, but donors' levels deeper than 0.1 eV were 0.4 eV from measured ones on average, and anion vacancies' 0.6 eV; formation energies were 0.5 eV off for Schottky and Frenkel pairs, nearly all in halides, and a like calculation of neutral oxygen vacancies was 0.8 eV off. All those tests but the oxygen vacancies' had VASP's energies for the supercells, and not our DFT code's. The cells weren't relaxed again in our DFT code, which would usually change the energies only slightly. A capture's relaxation and emission peak are more sensitive to that."}, "notes": ["Charges from +2 to −2 were calculated, in a supercell of 60 atoms whose images lie 10.3 Å apart. There, at one mean-value k-point, away from Γ, VASP relaxed 16 defect structures with PBEsol, and then, with r²SCAN, the best at each charge that the defect held. A relaxation stops, often at its first step in the second functional, once it is predicted to gain under 4 meV more in the first or 8 meV in the second, and that gain is counted. One that runs out of steps may have up to 50 meV left. The size correction (after Kumagai and Oba) uses a static permittivity of 14 to 41 by axis.", "Each charge's spin was chosen in PBEsol, at a k-point that splits degenerate levels, so a higher one may be the true one. Only its likeliest places were calculated, so a lower one may have been missed. Only the nearest neighbours are listed, so longer bonds may be left out. In such a compound of Nb, HSE06's gap may be too wide as well as too narrow, and the levels' depths err with it. The edges' error also passes into the formation energies of charged states, and of those with a shallow or localised carrier.", "The remaining notes are on the crystal's structure and ground state.", "In a wide-gap oxide of Ti, V, Nb, Ta, Mo or W, the gap in r²SCAN is typically 0 to 15% below the measured edge of absorption, by our tests."], "values": {"host_band_gap_eV": 5.37, "stable_charges": [2, 0, -2], "further_charges_may_be_stable": true, "transition_levels": [{"charges": "+2/0", "above_valence_band_eV": 1.09, "below_conduction_band_eV": 4.28}, {"charges": "0/-2", "above_valence_band_eV": 2.4, "below_conduction_band_eV": 2.97}], "formation_energy_with_fermi_level_at_valence_band_top_eV": {"+2": 0.11, "+1": 1.22, "0": 2.29, "-1": 4.84, "-2": 7.09}, "formation_energy_with_fermi_level_in_mid_gap_eV": 1.72, "growth_for_these_energies": {"favours_the_defect": "most", "chemical_potentials_from_elements_at_0_K_eV": {"O": -1.1}, "in_equilibrium_with": ["O₂ gas at 1000 K and 1 bar"]}, "opposite_growth": {"chemical_potentials_from_elements_at_0_K_eV": {"O": -4.3}, "in_equilibrium_with": ["solid La₃NbO₇ from the Materials Project", "solid LaNb₃O₆ from our own calculations"], "adds_to_formation_energy_eV": 3.21}, "capture_of_a_carrier": {"charge_before": 0, "captures": "electron", "zero_phonon_line_eV": 2.82, "relaxation_energy_eV": null, "mean_phonon_energy_meV": null, "huang_rhys_factor": null, "classical_barrier_to_nonradiative_capture_eV": null, "emission_peak_if_radiative_eV": null, "emission_width_at_300_K_eV": null}}, "structure": {"cell": {"a": 7.401, "b": 11.563, "c": 5.241, "beta": 131.53}, "sites": [["La", "4e", 0, 0.1287, 0.25], ["Nb", "4e", 0, 0.6069, 0.25], ["O", "8f", 0.1497, 0.2949, 0.6602], ["O", "8f", 0.2386, 0.4665, 0.179]], "relaxed_in": "r²SCAN", "starting_structure": "a measured one from the Crystallography Open Database"}, "ground_state": {"method": "r²SCAN", "program": "our DFT code", "energy_above_hull_meV_per_atom": 0, "magnetic_order": "none"}, "notes_on_the_results": {"notes": ["Aligned by the mean electrostatic potential, HSE06's valence-band top lies 0.69 eV below r²SCAN's, and its conduction-band bottom 0.39 eV above r²SCAN's, whose gap is 4.29 eV with the supercell's settings. Unless it is said below, a deep level stays put while those edges move, so its depth changes by that edge's shift.", "The formation energies and levels are from single points in our DFT code with r²SCAN, at the same k-point, on the structures that VASP relaxed: the perfect cell's and the defect's at charges of +2, +1, 0, −1 and −2. The elements' energies are our DFT code's too, as the chemical potentials are. The structures, the spins, the orbitals that decide which states count and the relaxation that follows a capture are VASP's. So are r²SCAN's own gap and band edges above, and the energy by which the perfect crystal traps a carrier, which therefore compares only roughly with the energies here.", "The level (+2/0) takes more than one electron at once, but there the charge +1 lies 0.02 eV higher, so near that a negative U isn't shown. The level (0/−2) takes more than one electron at once (negative U), and there the charge −1 lies 0.15 eV higher.", "At a charge of −2, it has 1 Nb at 2.05 Å, 1 O at 2.31 Å and 3 La at 2.43 to 2.63 Å. At a charge of 0, it has 1 O at 1.52 Å, and one O atom has moved 0.8 Å away from it. At a charge of +2, it has 2 O at 1.46 Å.", "From its element at 0 K, whatever else that would form, it costs 1.10 eV less.", "At a charge of 0 the defect can capture an electron from the conduction-band bottom, which frees 2.82 eV. The energy that the atoms then give to phonons is uncertain, since before they move the captured carrier may lie partly in a band, so it isn't given, and nor is what follows from it. Any error in HSE06's gap passes into these energies. This capture is at the level (0/−1), 2.55 eV above the valence-band top and 2.82 eV below the conduction-band bottom. That isn't among the levels above, since the state at a charge of −1 misses being stable by 0.15 eV where it comes nearest. In that state, with one unpaired electron and 87% of the atoms' spin on two O, it has 1 O at 2.01 Å and 1 Nb at 2.14 Å. The electron is taken from its band's edge, though by this method it first traps itself in this crystal, by 0.70 eV, which would lower the zero-phonon line by as much.", "O₂ is taken as no richer than at 1000 K and 1 bar, and all else is at 0 K. With the Fermi level less than 1.82 eV below the conduction-band bottom its energy is below zero, so it would form until it had pushed the Fermi level back."]}, "run_times": {"this_property": ["Our DFT code, r²SCAN single point, 7 runs: from 9 s (12 atoms, 60 k-points) to 65 s (61 atoms, 1 k-point, spin-polarised, charged cell) on 4 vCPUs, summing to 3.6 min.", "Our DFT code, HSE06 single point with band energies (12 atoms, 32 k-points, bands at 6 k-points): 83 s on 16 vCPUs (AMD EPYC).", "Our DFT code, r²SCAN single point with band energies (12 atoms, 128 k-points, bands at 4 k-points): 12 s on 4 vCPUs (AMD EPYC).", "Our DFT code, r²SCAN DFPT Γ-point phonons, permittivity and Born charges with their ground state (12 atoms, 60 k-points, further k-points of its own for the field's response): 13 s on 16 vCPUs (AMD EPYC).", "Our DFT code, r²SCAN DFPT Γ-point phonons with their ground state (12 atoms, 224 k-points): 48 s on 16 vCPUs (Intel Xeon).", "pydefect, finite-size charge corrections, 17 runs: 2 to 4 s each on 4 vCPUs, summing to 39 s.", "Its runs, timed or not, include those on the perfect crystal, and any on an element, but not those behind its hull of competing phases."]}}